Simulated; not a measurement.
{"formula": "Tl2CdP2O7", "space_group": "C2/c", "property": "relaxed structure and formation energy", "method": {"name": "r²SCAN", "program": "our DFT code", "known_error": "On oxides and halides in our tests, it missed measured formation enthalpies by 0.07 eV per atom and volumes by 1% on average. Its competing phases and elements may have used any of our builds. Put on one zero, their energies agreed within 0.13 meV per atom in nine of ten, but about one magnetic run in fifty ended in another state."}, "notes": ["A learned potential took the relaxation's first steps, and DFT finished it. No distortion of lower symmetry was looked for, except any that an order of spins or orbitals brings, so the crystal may be unstable against one.", "The values with spin–orbit coupling rest on a further run, with no atom moved. All the others leave it out. In our tests on six compounds, our DFT code and VASP differed by 0.01 eV per atom on average in the coupling's effect on the formation energy.", "The hull is built from a list of measured and predicted phases of these elements, in the same method. Most of those were relaxed by a learned potential and then loosely by DFT, which in a few left the potential's cell as it was.", "Without spin–orbit coupling, which lowers free atoms of Tl, Pb, Bi and Po, the cohesive energy is too high.", "A label such as O1 counts that element's sites, in the structure's order.", "The formation energy is relative to hcp Tl, hcp Cd, black P (measured enthalpies usually start from red P or else from white P, which lies higher) and O₂ molecules.", "Our list of phases has no other structure of this formula, so none was compared.", "The gap in r²SCAN is typically 20 to 30% too narrow, by our tests.", "With spin–orbit coupling a gap in r²SCAN is usually too narrow, so it needn't be nearer the real one than the gap without."], "values": {"formation_energy_eV_per_atom": -1.955, "energy_above_hull_meV_per_atom": 0, "cohesive_energy_eV_per_atom": 4.61, "band_gap_eV": 4.53, "gap_is_direct": false, "least_direct_gap_eV": 4.54, "density_g_per_cm3": 6.56, "volume_Å3_per_atom": 14.66, "magnetic_order": "none", "formation_energy_with_spin_orbit_eV_per_atom": -1.923, "band_gap_with_spin_orbit_eV": 4.3, "least_direct_gap_with_spin_orbit_eV": 4.34, "dimensions_of_bonding": 3, "is_polar": false, "nearest_neighbours_Å": {"P–O": 1.51, "Cd–O": 2.28, "Tl–O": 2.72}, "neighbours": {"Tl": "10 O at 2.72 to 3.23 Å [1 more O at 3.46 Å]", "Cd": "6 O (2 at 2.28, 2 at 2.29 and 2 at 2.36 Å) [CdO₆ octahedron, angles 85 to 95°]", "P": "4 O (1 at 1.51, 2 at 1.53 and 1 at 1.63 Å)", "O1": "2 P at 1.63 Å (136° apart) and 2 Tl at 3.05 Å", "O2 and O4": "1 P at 1.51 to 1.53 Å, 1 Cd at 2.29 to 2.36 Å (P–O–Cd 135 to 163°) and 3 Tl at 2.89 to 3.23 Å", "O3": "1 P at 1.53 Å, 1 Cd at 2.28 Å (P–O–Cd 147°) and 3 Tl (1 at 2.72, 1 at 3.16 and 1 at 3.23 Å)"}, "shortest_distances_of_other_pairs_Å": {"Tl–P": 3.32, "Tl–Cd": 3.74, "Tl–Tl": 3.81}, "lowest_mixture_of_other_formulas": [{"formula": "Cd2P2O7", "space_group": "P-1", "share_of_atoms": 0.458, "formation_energy_eV_per_atom": -2.128, "structure_is_from": "the Materials Project"}, {"formula": "Tl3PO4", "space_group": "P6_3", "share_of_atoms": 0.333, "formation_energy_eV_per_atom": -1.68, "structure_is_from": "the Materials Project"}, {"formula": "TlPO3", "space_group": "P-42_1c", "share_of_atoms": 0.208, "formation_energy_eV_per_atom": -1.987, "structure_is_from": "the Materials Project"}], "energy_above_that_mixture_meV_per_atom": -6}, "structure": {"cell": {"a": 10.037, "b": 5.699, "c": 12.817, "beta": 106.27}, "sites": [["Tl", "8f", 0.1469, 0.2192, 0.6659], ["Cd", "4c", 0.25, 0.25, 0], ["P", "8f", 0.033, 0.2832, 0.3724], ["O", "4e", 0, 0.1755, 0.25], ["O", "8f", 0.1088, 0.4852, 0.871], ["O", "8f", 0.109, 0.3203, 0.1087], ["O", "8f", 0.1188, 0.0926, 0.4421]], "relaxed_in": "r²SCAN", "before_relaxation": {"source": "a guess, made by putting other elements into another crystal's structure, and relaxing or resizing it with learned potentials", "space_group": "C2/c", "cell": {"a": 9.992, "b": 5.697, "c": 12.884, "beta": 106.33}, "sites": [["Tl", "8f", 0.1477, 0.2259, 0.6668], ["Cd", "4c", 0.25, 0.25, 0], ["P", "8f", 0.0333, 0.2789, 0.372], ["O", "4e", 0, 0.1705, 0.25], ["O", "8f", 0.1083, 0.4884, 0.8707], ["O", "8f", 0.1096, 0.3142, 0.1093], ["O", "8f", 0.1205, 0.0891, 0.4411]]}}, "notes_on_the_results": {"notes": ["Through its 10 O, Tl shares faces with 3 Tl, 1 Cd and 1 P, edges with 2 Tl, 3 Cd and 2 P, and corners with 6 Tl and 4 P. Through its 6 O, Cd shares faces with 2 Tl, edges with 6 Tl, and corners with 6 P. Through its 4 O, P shares a face with 1 Tl, edges with 2 Tl, and corners with 4 Tl, 3 Cd and 1 P (P–O–P 136°).", "The relaxed crystal is itself among the listed phases, one built by analogy with a form of K₂CdP₂O₇.", "No moments survive from a start with parallel spins.", "The band gap is indirect, from the zone-boundary point k = (0.5, 0.5, 0) to a point near k = (0.41, 0.4, −0.44). At their nearest, the two edges' k-points lie 0.27 Å⁻¹ apart. The least direct gap lies at the zone-boundary point k = (0.5, 0.5, −0.5). Here k is in the reciprocal axes of the conventional cell."]}, "run_times": {"relaxation_and_ground_state": ["The learned potential PET-MAD, first guess at the structure, which DFT may not use (24 atoms): 10 s on 4 vCPUs (Intel Xeon).", "Our DFT code, r²SCAN single point, 2 runs (24 atoms): 17 s (24 k-points) and 44 s (30 k-points, spin-polarised) on 4 vCPUs (Intel Xeon).", "Our DFT code, r²SCAN relaxation, 2 runs (24 atoms): 17 s (120 k-points, 2 steps) and 24 s (30 k-points, 8 steps) on 16 vCPUs (Intel Xeon).", "Our DFT code, r²SCAN single point with band energies, 3 runs (24 atoms, 30 k-points): from 9 s (bands at 15 k-points) to 16 s (bands at 73 k-points) on 16 vCPUs (Intel Xeon), summing to 35 s.", "Our DFT code, r²SCAN+SOC single point with band energies, 2 runs (24 atoms, 24 k-points): 17 s (bands at 11 k-points) and 30 s (with a search for the band edges over many further k-points) on 16 vCPUs (Intel Xeon).", "Together these used 38 vCPU-minutes."]}}